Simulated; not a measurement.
{"material": "amorphous Al₆₈Ba₃₂ oxide", "family": "silicate glasses and oxynitrides", "design": {"base": "Al", "second": "Ba", "second_percent": 32, "third": null, "third_percent": 0, "fourth": null, "fourth_percent": 0, "nitrogen": 0}, "nominal_atomic_percent": {"Al": 29.06, "Ba": 13.68, "O": 57.26}, "method": "One cell of this glass, which learned potentials quenched from the melt and DFT then relaxed. One cell's values scatter about the glass's. Springs kept the hot anions from pairing. So fast a quench leaves more disorder than a real glass has, and the composition may really crystallise or unmix. VASP then calculated the cells in r²SCAN+rVV10 at one k-point, without spin. A cell counts as relaxed if no force is over 0.15 eV/Å. A learned potential proposes how the ions follow a strain or a field, and directions in which it slides are pinned. That can leave one cell's modulus a fifth too high. The moduli are Voigt's averages, an upper bound. Neighbours are counted within 1.32 times the cation's usual distance to its three nearest anions, and their means are over the cations. The mean bond length averages each kind of bond's median. The formation energy is from the elements' crystals and molecules, whose runs had their own cutoff and k-meshes, with no correction. The electrons' responses are plain r²SCAN's. The spectrum is of independent electrons on a finer mesh, with the empty bands raised by HSE06's shift. Tauc's line is fitted where α is 30,000 to 200,000 per cm, and no gap is given where it ends well below the cells' lowest transitions. The index is at 633 nm, from ε∞ in a finite field, with that spectrum's dispersion.", "check_against_measurements": {"summary": "Against measurements on dense films and bulk glasses of oxides and oxynitrides, this method's mean error, and its root-mean-square error in a change, were: density 1% low and 5% (45 cases); Young's modulus 18% low and 21% (29 cases); index 1% high and 3% (34 cases); dielectric constant κ 3% low and 37% (76 cases); Tauc gap 13% low and 23% (31 cases, and 1 with no value). Over amorphous materials of all sorts, they were 1% high and 2% for 50 bond lengths, and 1% high and 13% for 53 coordination numbers. No formation energy or thermal conductivity was compared.", "properties": {"density": {"bar": "met", "least_change_taken_as_resolved": "12%"}, "Young's modulus": {"bar": "missed, with an error in a change of 21% (23% among films), against a bar of 11% and 64% for predicting no change", "least_change_taken_as_resolved": "26%"}, "refractive index": {"bar": "missed, with an error in a change of 4.1% among films, against a bar of 3.5% and 19% for predicting no change", "least_change_taken_as_resolved": "7%"}, "dielectric constant κ": {"bar": "missed, with an error in a change of 37% (45% among films), against a bar of 15% and 90% for predicting no change", "least_change_taken_as_resolved": "45%"}, "Tauc gap": {"bar": "missed, with an error in a change of 23%, against a bar of 9% and 39% for predicting no change", "least_change_taken_as_resolved": "26%"}, "mean bond length": {"bar": "missed, with an error in a change of 2.7% among films, against a bar of 2% and 22% for predicting no change", "least_change_taken_as_resolved": "4%"}, "mean coordination number": {"bar": "missed, with an error in a change of 13% (15% among films), against a bar of 10% and 69% for predicting no change", "least_change_taken_as_resolved": "17%"}}}, "atoms_in_the_cell": {"Al": 30, "Ba": 14, "O": 59}, "density_g_per_cm3": 4.008, "youngs_modulus_gpa": 74.642, "mean_coordination": 5.091, "mean_bond_length_angstrom": 2.232, "formation_energy_ev_per_atom": -3.254, "static_dielectric_constant": 11.828, "refractive_index": 1.707, "tauc_gap_ev": 5.493, "bulk_modulus_gpa": 65.274, "shear_modulus_gpa": 28.502, "electronic_dielectric_constant": 2.856, "hse06_gap_between_levels_at_gamma_ev": 4.565, "failures": [], "structure_from_the_learned_potential": {"cubic_cell_side_angstrom": 11.508, "positions_angstrom": {"Al": [[5.679, 2.97, 9.028], [2.543, 8.271, 9.523], [9.21, 5.007, 3.507], [6.245, 3.811, 3.516], [5.334, 10.189, 9.851], [6.364, 5.743, 5.299], [0.265, 3.816, 5.423], [4.805, 8.186, 4.68], [7.944, 8.285, 10.461], [3.29, 10.915, 4.761], [4.689, 3.359, 0.55], [8.477, 1.726, 8.971], [0.033, 1.693, 7.94], [10.787, 3.783, 1.161], [0.79, 0.71, 5.636], [0.89, 9.585, 7.123], [4.141, 5.377, 9.888], [6.414, 0.6, 4.317], [3.795, 0.239, 0.348], [10.453, 7.47, 4.462], [5.034, 10.511, 2.805], [1.808, 7.896, 5.104], [2.153, 9.682, 1.732], [0.055, 10.001, 3.865], [10.557, 2.168, 10.778], [6.236, 6.762, 8.267], [10.899, 8.156, 9.34], [6.299, 0.369, 7.452], [11.397, 6.583, 7.049], [4.23, 9.224, 7.381]], "Ba": [[8.489, 9.329, 6.915], [0.027, 7.182, 1.13], [1.726, 1.778, 2.536], [2.779, 5.486, 2.842], [7.781, 8.508, 2.757], [1.118, 4.537, 9.452], [2.858, 0.648, 8.685], [6.953, 0.674, 0.442], [4.894, 7.708, 0.541], [9.021, 4.675, 7.391], [11.213, 10.745, 11.228], [3.558, 3.336, 6.281], [7.705, 4.79, 11.33], [9.453, 1.779, 3.969]], "O": [[4.724, 0.256, 10.365], [3.343, 7.243, 4.693], [11.05, 1.997, 1.031], [2.474, 8.021, 1.372], [4.02, 9.054, 10.07], [0.655, 4.724, 1.547], [5.291, 10.481, 8.052], [10.393, 3.931, 10.917], [2.525, 9.442, 7.993], [9.915, 2.313, 8.179], [10.189, 4.16, 4.678], [0.239, 1.339, 9.783], [0.918, 8.533, 10.168], [5.263, 1.745, 7.777], [4.236, 4.003, 8.795], [2.516, 0.775, 5.485], [3.781, 1.894, 0.973], [9.285, 4.023, 2.059], [4.722, 0.264, 4.091], [5.729, 6.085, 9.822], [9.699, 8.647, 10.527], [11.347, 2.142, 5.968], [2.208, 11.023, 0.506], [4.149, 9.607, 5.647], [9.988, 6.967, 6.058], [10.901, 6.508, 8.746], [6.664, 5.567, 7.002], [2.98, 10.405, 3.11], [5.204, 8.8, 3.091], [6.816, 9.666, 10.602], [0.626, 7.293, 3.984], [0.403, 9.738, 2.169], [7.638, 7.321, 0.401], [4.881, 10.64, 1.117], [0.019, 0.224, 4.125], [6.364, 7.441, 4.947], [5.733, 3.928, 1.865], [7.552, 4.941, 4.137], [1.663, 3.674, 4.397], [7.438, 3.162, 8.823], [6.854, 2.237, 3.943], [1.332, 9.696, 5.224], [10.063, 9.205, 4.337], [5.005, 7.731, 7.516], [7.707, 0.27, 8.451], [6.885, 11.063, 2.963], [1.561, 2.585, 7.881], [2.853, 6.543, 9.556], [6.969, 0.065, 5.861], [1.18, 7.709, 6.732], [10.872, 9.213, 7.942], [9.014, 1.377, 10.636], [0.378, 4.941, 6.76], [0.53, 11.458, 7.219], [5.811, 2.872, 10.809], [3.796, 4.786, 0.032], [7.707, 7.623, 8.805], [5.114, 4.658, 4.601], [9.592, 6.668, 3.176]]}}, "structure_relaxed_by_dft": {"cubic_cell_side_angstrom": 11.506, "positions_angstrom": {"Al": [[5.661, 2.954, 9.037], [2.529, 8.265, 9.536], [9.209, 5.018, 3.48], [6.291, 3.797, 3.548], [5.307, 10.179, 9.857], [6.35, 5.764, 5.295], [0.259, 3.796, 5.406], [4.81, 8.209, 4.685], [7.924, 8.285, 10.459], [3.325, 10.949, 4.764], [4.731, 3.351, 0.577], [8.464, 1.735, 8.988], [0.02, 1.685, 7.931], [10.792, 3.812, 1.151], [0.788, 0.722, 5.638], [0.874, 9.567, 7.118], [4.136, 5.371, 9.93], [6.46, 0.606, 4.364], [3.794, 0.257, 0.347], [10.459, 7.455, 4.442], [5.079, 10.549, 2.811], [1.805, 7.879, 5.11], [2.157, 9.708, 1.751], [0.061, 10.001, 3.876], [10.573, 2.185, 10.777], [6.22, 6.757, 8.266], [10.867, 8.153, 9.335], [6.279, 0.349, 7.48], [11.364, 6.567, 7.045], [4.206, 9.213, 7.379]], "Ba": [[8.459, 9.281, 6.874], [0.055, 7.203, 1.115], [1.744, 1.776, 2.536], [2.774, 5.48, 2.846], [7.79, 8.509, 2.744], [1.098, 4.531, 9.405], [2.852, 0.655, 8.658], [6.963, 0.642, 0.391], [4.893, 7.704, 0.561], [8.974, 4.555, 7.198], [11.232, 10.749, 11.205], [3.555, 3.387, 6.3], [7.72, 4.782, 11.269], [9.506, 1.773, 3.747]], "O": [[4.714, 0.26, 10.358], [3.353, 7.252, 4.697], [11.034, 2.016, 1.053], [2.479, 8.042, 1.394], [3.992, 9.055, 10.099], [0.663, 4.741, 1.554], [5.263, 10.466, 8.063], [10.423, 3.944, 10.905], [2.506, 9.427, 7.997], [9.909, 2.302, 8.203], [10.207, 4.136, 4.608], [0.264, 1.359, 9.788], [0.896, 8.53, 10.163], [5.247, 1.744, 7.768], [4.2, 3.978, 8.852], [2.521, 0.779, 5.508], [3.77, 1.913, 0.97], [9.271, 4.04, 2.023], [4.764, 0.287, 4.102], [5.722, 6.077, 9.821], [9.679, 8.653, 10.533], [11.313, 2.137, 5.963], [2.207, 11.037, 0.515], [4.145, 9.624, 5.651], [9.969, 6.939, 6.03], [10.879, 6.505, 8.74], [6.634, 5.561, 7.0], [2.978, 10.451, 3.12], [5.219, 8.839, 3.104], [6.787, 9.657, 10.614], [0.637, 7.26, 3.982], [0.402, 9.748, 2.173], [7.618, 7.316, 0.402], [4.889, 10.675, 1.129], [0.036, 0.226, 4.122], [6.375, 7.464, 4.948], [5.814, 3.837, 1.887], [7.571, 4.964, 4.161], [1.678, 3.647, 4.404], [7.421, 3.165, 8.811], [6.926, 2.254, 4.066], [1.304, 9.667, 5.234], [10.068, 9.19, 4.328], [4.98, 7.717, 7.513], [7.655, 0.283, 8.526], [6.931, 11.104, 2.966], [1.548, 2.585, 7.847], [2.843, 6.534, 9.601], [6.956, 11.503, 5.903], [1.167, 7.68, 6.734], [10.849, 9.204, 7.929], [9.027, 1.405, 10.65], [0.342, 4.923, 6.743], [0.519, 11.452, 7.217], [5.824, 2.854, 10.811], [3.868, 4.817, 0.105], [7.681, 7.634, 8.801], [5.121, 4.667, 4.574], [9.6, 6.672, 3.142]]}}, "run_times": ["melt and quench on the learned potential PET-MAD-S 1.6 (with VASP's single points, to correct its pressure), 6 runs (98 to 103 atoms): 4,924 to 9,856 s each on 4 vCPUs (AMD EPYC).", "r²SCAN+rVV10 relaxation in VASP, 6 runs (98 to 103 atoms): 265 to 1,758 s each on 16 vCPUs (AMD EPYC, Intel Xeon).", "r²SCAN response to a field in VASP, 4 runs (103 atoms): 890 to 1,700 s each on 16 vCPUs (AMD EPYC, Intel Xeon).", "r²SCAN+rVV10 force constants in VASP, 4 runs (103 atoms): 509 to 1,014 s each on 16 vCPUs (AMD EPYC, Intel Xeon).", "r²SCAN+rVV10 elastic constants in VASP, 6 runs (98 to 103 atoms): 784 to 1,134 s each on 16 vCPUs (AMD EPYC, Intel Xeon).", "HSE06 levels in VASP, 4 runs (103 atoms): 227 to 502 s each on 16 vCPUs (AMD EPYC).", "r²SCAN optical spectrum in VASP, 4 runs (103 atoms): 512 to 1,144 s each on 16 vCPUs (AMD EPYC)."]}